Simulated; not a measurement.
{"formula": "VPtSi", "space_group": "Pnma", "property": "band gap", "method": {"name": "HSE06, without phonons or spin–orbit coupling, but for the values that name the coupling", "program": "dft", "known_error": "In our tests on 44 magnetic insulators of 3d metals, HSE06 missed the measured gap, mostly an edge of absorption, by 0.7 eV on average, and was usually too wide."}, "notes": ["HSE06's band edges were sought on its k-mesh, at points where the ground state's bands lie at or near their edges, and where its own levels pointed to a narrower gap. So a place that symmetry doesn't fix is usually taken from those bands, and is only rough.", "HSE06 can open a false gap in a magnetic chalcogenide, pnictide or intermetallic compound of V, Cr, Fe, Co or Ni that is really a metal, or make a real gap far too wide: in one of our tests three times the measured one.", "That is with the moments along c, and is only an estimate, since a magnet's band edges may be other states in the two methods.", "Coordinates of k are in the reciprocal axes of the conventional cell.", "The remaining notes are on the crystal's structure and ground state.", "r²SCAN can choose the wrong magnetic order, or give one to a crystal that really has none."], "caution": "The crystal's structure or ground state is in some doubt; see the notes after the results.", "values": {"band_gap_eV": 0.43, "gap_type": "indirect", "valence_top_at": "near k = (0.33, 0, 0)", "conduction_bottom_at": "near k = (0, 0.09, 0)", "least_direct_gap_eV": 0.5, "least_direct_gap_at": "Γ", "band_gap_with_spin_orbit_eV": 0.44}, "structure": {"cell": {"a": 6.209, "b": 3.852, "c": 7.227}, "sites": [["V", "4c", 0.0284, 0.25, 0.1745], ["Pt", "4c", 0.1513, 0.25, 0.5651], ["Si", "4c", 0.2595, 0.25, 0.8768]], "relaxed_in": "r²SCAN", "starting_structure": "a calculated one from the Alexandria database"}, "ground_state": {"method": "r²SCAN", "program": "dft", "energy_above_hull_meV_per_atom": 0, "band_gap_eV": 0.09, "band_gap_with_spin_orbit_eV": 0.1, "magnetic_order": "antiferromagnetic"}, "notes_on_the_results": {"notes": ["The gap with spin–orbit coupling is HSE06's, plus the 0.01 eV that the coupling adds to the gap in r²SCAN on this structure.", "The coupling changes the ground state's gap by at most a third, and on average narrows its direct gaps by under a third of the least one, so the bands are taken not to be inverted by it.", "The remaining notes are on the crystal's structure and ground state.", "Calculated moments can open a gap as narrow as this crystal's in one that is really a metal, as r²SCAN's do in TaSe₂, though a real gap may also be wider."]}, "run_times": {"this_property": ["HSE06 single point with band energies, 4 runs (12 atoms, 54 k-points, spin-polarised): from 53 s (bands at 6 k-points) to 60 s (bands at 10 k-points) on 16 vCPUs (AMD EPYC), summing to 3.7 min.", "HSE06 single point (12 atoms, 54 k-points, spin-polarised): 37 s on 16 vCPUs (AMD EPYC).", "Together these used 70 vCPU-minutes."]}}